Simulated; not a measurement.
{"formula": "Tl2NpBr2Cl4", "space_group": "C2/m", "property": "relaxed structure and formation energy", "method": {"name": "r²SCAN+U (U = 1 eV on Np)", "program": "dft", "known_error": "On 18 oxides and halides of Np and Pu in our tests, each left out of the fit of its elements' energies, it missed measured formation enthalpies by 0.04 eV per atom on average, but, partly against estimated enthalpies, it put some halides 0.05 to 0.27 too low."}, "notes": ["A learned potential took the relaxation's first steps, and DFT finished it. No distortion of lower symmetry was looked for, except any that an order of spins or orbitals brings, so the crystal may be unstable against one.", "The values with spin–orbit coupling rest on a further run, with no atom moved and the spins started along c. All the others leave it out.", "The hull is built from a list of measured and predicted phases of these elements, in the same method. Most of those were relaxed by a learned potential and then loosely by DFT, which in a few left the potential's cell as it was.", "The energies of the metals with a U, and of O₂, F₂ and Cl₂, each have a shift that is fitted to measured formation enthalpies.", "In our tests on halides, partly against estimated enthalpies, the method favoured trivalent Np too much, by up to 0.25 eV per atom, which bears on the energy above the hull.", "The formation energy is relative to hcp Tl, Np's fitted energy, solid Br₂ and Cl₂'s fitted energy.", "Our list of phases has no other structure of this formula, so none was compared.", "The moments on neptunium are the spins alone, without the orbital moment, which opposes the spin and is usually as large or larger. The real moments on neptunium, and their order, may be quite different, or they may vanish.", "Neptunium has no stable isotope, so this crystal is radioactive.", "The formation energy isn't corrected for spin–orbit coupling.", "In our tests on NpO₂ and PuO₂, the gap in r²SCAN+U was 0.9 to 1.4 eV too narrow (against the measured gaps in McCleskey et al., J. Appl. Phys. 113, 013515, 2013).", "r²SCAN+U can choose the wrong magnetic order, or give one to a crystal that really has none."], "caution": "Some of these results are doubtful; see the notes after them.", "structure": {"cell": {"a": 13.158, "b": 7.262, "c": 7.632, "beta": 125.65}, "sites": [["Tl", "4i", 0.2411, 0, 0.7691], ["Np", "2a", 0, 0, 0], ["Br", "4i", 0.252, 0, 0.3397], ["Cl", "8j", 0.0468, 0.2498, 0.8101]], "relaxed_in": "r²SCAN+U (U = 1 eV on Np)", "before_relaxation": {"source": "a calculated one from the Alexandria database", "space_group": "C2/m", "cell": {"a": 13.308, "b": 7.409, "c": 7.662, "beta": 117.64}, "sites": [["Tl", "4i", 0.2584, 0, 0.788], ["Np", "2a", 0, 0, 0], ["Br", "4i", 0.2171, 0, 0.3192], ["Cl", "8j", 0.0677, 0.2461, 0.8342]]}}, "values": {"formation_energy_eV_per_atom": -1.617, "energy_above_hull_meV_per_atom": 8, "band_gap_eV": 2.14, "gap_is_direct": false, "least_direct_gap_eV": 2.17, "density_g_per_cm3": 5.31, "volume_Å3_per_atom": 32.92, "magnetic_order": "ferromagnetic", "kind_of_order_is_decided_in_this_method": false, "net_moment_μB_per_formula_unit": 3.0, "band_gap_with_spin_orbit_eV": 2.08, "dimensions_of_bonding": 3, "is_polar": false, "nearest_neighbours_Å": {"Np–Cl": 2.61, "Np–Br": 2.77, "Tl–Cl": 3.3}, "neighbours": {"Tl": "4 Cl (2 at 3.30 and 2 at 3.31 Å) and 1 Br at 3.36 Å [2 more Br at 3.74 Å]", "Np": "4 Cl at 2.61 Å and 2 Br at 2.77 Å [NpCl₄Br₂ octahedron]", "Br": "1 Np at 2.77 Å and 1 Tl at 3.36 Å", "Cl": "1 Np at 2.61 Å and 2 Tl at 3.30 and 3.31 Å"}, "lowest_mixture_of_other_formulas": [{"formula": "Tl2NpCl6", "space_group": "P2_1/c", "share_of_atoms": 0.667, "formation_energy_eV_per_atom": -1.741, "structure_is_from": "Alexandria"}, {"formula": "Tl2NpBr6", "space_group": "P2_1/c", "share_of_atoms": 0.333, "formation_energy_eV_per_atom": -1.392, "structure_is_from": "Alexandria"}], "energy_above_that_mixture_meV_per_atom": 8}, "notes_on_the_results": {"notes": ["Through its 1 Br and 4 Cl, Tl shares edges with 2 Tl and 1 Np, and corners with 3 Np. Through its 2 Br and 4 Cl, Np shares edges with 2 Tl, and corners with 6 Tl.", "The magnetic order is undecided, since the lowest states are too close to rank with confidence. The spins lie 7.3 Å or more apart and hardly couple, so they would be paramagnetic at all but the lowest temperatures.", "The gap depends on the order: in r²SCAN+U and on the same k-points, another state, with opposed spins and no net moment, has a gap that is 0.12 eV wider.", "Occupations of the f shells' natural orbitals, out of 1 for each spin, with U = 1 eV on Np: Np, majority 1.00 × 3, 0.16 × 2, 0.15, 0.00 and minority 0.10 × 2, 0.09, 0.03 × 3, 0.00. These 5f orbitals are found without spin–orbit coupling, which would mix them, so the real states are combinations of them.", "The electrons with a U may settle in several states, and this is the lowest that a search found in this cell.", "The band gap is indirect, from the zone-boundary point k = (0.5, 0.5, 0) to the zone-boundary point k = (1, 0, 0). Both edges of the gap belong to the majority spin. The least direct gap within one spin lies at the zone-boundary point k = (0.5, 0.5, 0). Here k is in the reciprocal axes of the conventional cell."]}, "run_times": {"relaxation_and_ground_state": ["The learned potential PET-OMat, first guess at the structure, which DFT may not use (9 atoms): 10 s on 4 vCPUs (AMD EPYC).", "r²SCAN+U single point, 9 runs: from 22 s (9 atoms, 36 k-points, spin-polarised, light settings) to 1.8 min (9 atoms, 30 k-points, spin-polarised) on 4 vCPUs, summing to 6.9 min.", "r²SCAN+U single point, 9 runs (spin-polarised, light settings): from 9 s (9 atoms, 128 k-points) to 47 s (18 atoms, 64 k-points) on 16 vCPUs, summing to 3.9 min.", "r²SCAN+U search for the lowest filling of the orbitals, 2 runs (9 atoms, 2×2×2 k-mesh, spin-polarised, light settings): 33 to 44 s each on 4 vCPUs (Intel Xeon).", "r²SCAN+U relaxation, 5 runs (spin-polarised): from 32 s (9 atoms, 36 k-points, 2 steps) to 3.4 min (18 atoms, 64 k-points, 2 steps) on 16 vCPUs (Intel Xeon), summing to 8.9 min.", "r²SCAN+U single point with band energies, 3 runs (9 atoms, 128 k-points, spin-polarised): from 21 s (bands at 43 k-points) to 38 s (bands at 77 k-points) on 16 vCPUs (Intel Xeon), summing to 92 s.", "r²SCAN+U single point with band energies (9 atoms, 3×3×3 k-mesh, bands at 13 k-points, spin-polarised): 36 s on 4 vCPUs (Intel Xeon).", "r²SCAN+U+SOC single point with band energies (9 atoms, 3×3×3 k-mesh, bands at 13 k-points): 55 s on 16 vCPUs (Intel Xeon).", "Together these used 4.6 vCPU-hours."]}}